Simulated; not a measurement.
{"formula": "Ti3Cu4", "space_group": "I4/mmm", "property": "lattice thermal conductivity", "of": {"temperature_K": 300}, "method": {"name": "the phonons' Boltzmann equation by relaxation times, with three-phonon and isotope scattering but none by electrons or spins, and wave-like tunnelling between branches, on forces from r²SCAN", "program": "The DFT code and phono3py 4.13, with our own scripts for the force constants", "known_error": "In our tests near 300 K, some in PBEsol, crystals that were too anharmonic for this method or had imaginary modes came out at 0.3 to 4 times the measured value."}, "notes": ["The forces are those of the antiferromagnetic state that was calculated, at 0 K. Heat that the spins carry is left out, and so is their scattering of phonons. That scattering would lower the lattice's part, above all where the spins are disordered. In r²SCAN the crystal has no gap, or one of under 0.1 eV. Heat that electrons carry, which is most of a good metal's, is left out, and so is their scattering of phonons. In our test, InAs, InSb and black phosphorus, whose calculated gaps are under 0.1 eV, came within 13% of their measured conductivities. Cu, TiC and θ-TaN came within 15% of the lattice's part in published calculations that have that scattering, but W was 4 times as high. Al was about 2 to 3.5 times as high as published even without it. TiN, HfN, TaC and NbC, which were checked for their high values, were 4 to 9 times as high as published lattice parts.", "The supercells' electrons are smeared by 0.2 eV, which weakens any anomaly that comes from the Fermi surface.", "Wavevectors q are in the reciprocal axes of the conventional cell.", "The remaining notes are on the crystal's structure and ground state.", "r²SCAN can give a metal moments that are too large, or that the real one lacks, and can choose the wrong order."], "caution": "Some of these results are doubtful; see the notes after them.", "structure": {"cell": {"a": 3.113, "c": 19.793}, "sites": [["Ti", "2a", 0, 0, 0], ["Ti", "4e", 0, 0, 0.293], ["Cu", "4e", 0, 0, 0.1342], ["Cu", "4e", 0, 0, 0.4295]], "relaxed_in": "r²SCAN", "starting_structure": "a measured one from the Crystallography Open Database"}, "values": {"conductivity_W_per_m_K": null}, "ground_state": {"method": "r²SCAN", "program": "dft", "energy_above_hull_meV_per_atom": 0, "magnetic_order": "antiferromagnetic", "kind_of_order_is_decided_in_this_method": false}, "notes_on_the_results": {"notes": ["The conductivity isn't settled, since the fitted force constants give imaginary phonons, among them one of 12i cm⁻¹ at q = (1/2, 1/2, 0) (in the Brillouin zone of I4/mmm), with 87% of its kinetic energy on Cu and 13% on Ti, so the crystal may be unstable at 0 K in this method, though the error from the fit or the k-points can be as large in a soft mode.", "With the imaginary modes simply left out, phono3py gives 6.0 W/(m K) at 300 K, as a mean over directions, with principal values from 4.7 to 6.7. That is by relaxation times and tunnelling, and without four-phonon scattering. It may be far off, and counts as no value. In our test in DFT, five real crystals with modes of up to 110i cm⁻¹ came out at 0.3 to 1.9 times their measured conductivities.", "Its harmonic spectrum, by frozen waves, leaves it unsettled whether any mode is imaginary. The lowest came out at 9i cm⁻¹ at q = (1/2, 1/2, 0).", "The remaining notes are on the crystal's structure and ground state.", "The magnetic order is undecided, since the lowest states are too close to rank with confidence."]}, "run_times": {"this_property": ["Drawing of randomly displaced supercells: 1 s on 4 vCPUs (AMD EPYC).", "r²SCAN single point, 54 runs (spin-polarised): from 3.5 min (42 atoms, 48 k-points) to 2.0 h (70 atoms, 50 k-points) on 16 vCPUs, summing to 18 h.", "phono3py, harmonic phonons, after a fit of force constants to given forces (7 atoms, 1,734 q-points): 10 s on 16 vCPUs (AMD EPYC).", "phono3py, phonon Boltzmann transport by relaxation times with three-phonon scattering, after a fit of force constants to given forces (7 atoms, 1,734 q-points): 95 s on 16 vCPUs (AMD EPYC).", "Together these used 284 vCPU-hours."]}}